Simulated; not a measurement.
{"formula": "Sr6MgZn2", "space_group": "Immm", "property": "orbital make-up of the electronic states", "method": {"name": "r²SCAN, with Löwdin's projections of the states", "program": "our DFT code", "known_error": "In our tests on 61 crystals, our DFT code and VASP agreed within 0.05 eV on a centre and 1 point on a share nine times in ten, but another choice of orbitals often changes a share by 10 to 60% of itself, and typically moves a centre by 0.1 eV, or by 0.3 for an early metal's d and 0.7 for a metal's p."}, "notes": ["Our DFT code projects the states on free atoms' orbitals, made orthogonal by Löwdin's method, and our own script averages over energy, so counts and shares are approximate.", "A shell's centre is the mean energy of the middle 80% of its filled states, over all its element's atoms, and its marks are the means around their 10% and 90% points. Its count includes its share of the bonds, so a formally empty shell has one too.", "In our tests against measurement (in arXiv:1505.05245 and arXiv:2007.11150), r²SCAN put the d states of Zn and Cd 1.6 to 3.2 eV too high.", "Energies are from the Fermi level, and states are counted down to −17 eV. A shell may have gaps between its marks, so its centre is a mean and needn't be a level. Weight in a distant band can pull a mark far out, and the centre too.", "Densities of states are of both spins, and are converged to about 5%, except beside narrow peaks and in dips. Those at the Fermi level are averaged over about 0.1 eV, so beside a steep edge they take in its tail.", "The rest of the states lies in shells that aren't named, such as most elements' outer s, or in no orbital, as between the atoms. Most metals' empty p shells aren't projected on, so their neighbours' counts and shares take in part of that weight.", "The empty d shell of Sr is projected on for the shares, and not for the counts.", "The d shell of Sr is wide enough to take in part of the neighbours' states, so its weight at the Fermi level can be too high.", "The remaining notes are on the crystal's structure and ground state.", "r²SCAN can give a metal moments that are too large, or that the real one lacks, and can choose the wrong order."], "caution": "The crystal's structure or ground state is in some doubt; see the notes after the results.", "structure": {"cell": {"a": 10.828, "b": 11.301, "c": 11.927}, "sites": [["Sr", "8l", 0, 0.1904, 0.2441], ["Sr", "8m", 0.3167, 0, 0.3328], ["Sr", "8n", 0.2831, 0.1798, 0], ["Mg", "2a", 0, 0, 0], ["Mg", "2c", 0.5, 0.5, 0], ["Zn", "4g", 0, 0.322, 0], ["Zn", "4j", 0.5, 0, 0.1084]], "relaxed_in": "r²SCAN", "starting_structure": "a calculated one from the Alexandria database"}, "values": {"filled_shells": {"Zn 3d": {"electrons_per_atom": 10.0, "centre_eV": -7.24, "lower_mark_eV": -7.4, "upper_mark_eV": -7.1}}, "states_at_the_fermi_level_per_eV_per_atom": 0.83, "mean_states_per_eV_per_atom_in_ranges_from_the_fermi_level": {"−1.5 to 0 eV": 0.65, "−0.3 to 0 eV": 0.93, "0 to 0.3 eV": 0.92, "0 to 1.5 eV": 0.96}, "shares_at_the_fermi_level_percent": {"Sr 4d": 68, "the rest": 32}, "states_at_the_fermi_level_per_eV_per_atom_of_its_element": {"Sr 4d": 0.85, "Zn 3d": 0.004}}, "ground_state": {"method": "r²SCAN", "program": "our DFT code", "energy_above_hull_meV_per_atom": 19, "magnetic_order": "ferromagnetic", "kind_of_order_is_decided_in_this_method": false}, "notes_on_the_results": {"notes": ["Within 1.5 eV of the Fermi level the density of states, per eV and atom and averaged over about 0.1 eV, is highest (1.18) at +0.60 eV. Within 1.5 eV of the Fermi level it is lowest (0.33) at the lower end of that range.", "The remaining notes are on the crystal's structure and ground state.", "The magnetic order is undecided, since the lowest states are too close to rank with confidence."]}, "run_times": {"this_property": ["Our DFT code, r²SCAN single point with density of states, 4 runs (18 atoms, 5×5×5 k-mesh, 9×9×9 k-mesh for the density of states, spin-polarised): 11 to 15 min each on 16 vCPUs (Intel Xeon), summing to 53 min.", "Our DFT code, r²SCAN single point with density of states, 2 runs (18 atoms, 7×7×7 k-mesh, 9×9×9 k-mesh for the density of states, spin-polarised): 17 to 19 min each on 32 vCPUs (Intel Xeon).", "Our DFT code, r²SCAN single point with density of states, with its SCF unconverged, 2 runs (18 atoms, 7×7×7 k-mesh, 9×9×9 k-mesh for the density of states, spin-polarised): 22 to 27 min each on 16 vCPUs (Intel Xeon).", "Together these used 46 vCPU-hours.", "Of these, the runs added for the analysis of the shells (methods run: r²SCAN) used 23 vCPU-hours.", "Of these, the runs added for the analysis of the Fermi level (methods run: r²SCAN) used 23 vCPU-hours.", "A calculation may also rest on runs that weren't added for it."]}}